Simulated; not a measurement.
{"reaction": "[GeF(OH)₄]⁻ + 2 H⁺ + 2 e⁻ ⇌ [GeF(OH)₂]⁻ + 2 H₂O", "what": "Reduction of Ge(IV) with 1 × fluoride, at a net charge of −1, to Ge(II), with a proton for each electron", "ligand": {"name": "fluoride", "as_a_neutral_molecule": "HF", "SMILES_without_its_movable_protons,_and_with_its_donors_numbered": "[F-:1]"}, "about": "An equilibrium in water at 25 °C and infinite dilution, of the sort that decides what wet etches, cleans and polishes dissolve and keep in solution. A complex here has one central atom, and is given in its lowest form found, with whatever number of bound waters that has. Ions and ligands are crossed to fill series, so many of these species would really precipitate, polymerise or react further, or form too slowly to be seen, and none of that is considered.", "series": ["Reduction of M(IV) with 1 × fluoride, at a net charge of −1, to M(II), with a proton for each electron", "Reduction of Ge(IV) with 1 × L, at a net charge of −1, to Ge(II), with a proton for each electron", "Reduction of Ge(IV) with n × fluoride, at a net charge of −1, to Ge(II), with a proton for each electron", "Reduction of Ge(IV) with 1 × fluoride, at a net charge of q, to Ge(II), with a proton for each electron"], "method": {"solvent": "There are two models of the water, both inside a continuum. The fuller one gives each solute 12 explicit outer waters, beyond any that are bound to its centre. The other has no outer waters. The continuum has no hydrogen bonds, and hydrates small or highly charged ions too weakly, so without outer waters a reaction that neutralises charge is often too favourable by many powers of ten.", "structures": "The learned potential OrbMol-v2, with a cheap continuum and corrections from DFT, searched the number of bound waters, the donors, the protons' places, the shape and the conformation. The lowest forms were then relaxed in B3LYP-D4 by PySCF, in C-PCM water with SMD's radii, with def2-SVP on H to F, def2-TZVP on heavier atoms (less the main groups' f functions), and diffuse functions on N, chalcogens and halogens. They were ranked by their free energy in ωB97M-V, the main method, less 8 kJ/mol for each bound water, which is our estimate of its gain from outer waters. The lowest was given outer waters, as were any close second and any likely form with one or two more bound waters, which may last only among outer ones. The lowest of those was then taken, by that method and the potential's vibrations, or by DFT's own where those were in doubt. It's used in every method. The model with no outer waters uses the form from which that cluster was begun, which needn't be its own lowest. Except under its clusters, a species is described below as it is with no outer waters.", "outer_waters": "The learned potential searched about 250 arrangements of the outer waters on that form, and B3LYP-D4 relaxed the whole of the likeliest cluster in which the solute keeps its protons and ligands. Its vibrations are from one-sided differences of DFT's forces, less the potential's estimate of their anharmonic error. A solute X has the chemical potential of X(H₂O)₁₂, less that of (H₂O)₁₂ at a twelfth of the liquid's concentration. One minimum so stands for the liquid's many arrangements. Bound waters may come off as it relaxes, which leaves more than 12 outer ones, and those further ones are subtracted at water's own chemical potential. The solute's conformation isn't searched again among the waters, so it may keep an inner hydrogen bond that they would really open. A free ligand, or an ion with only water's ligands, usually has the mean of two or three independent searches. Any CCSD(T) value with outer waters is ωB97M-V's, plus what CCSD(T) changes in the reaction without them, in which each proton is for this counted as H₃O⁺ less H₂O. There is none if a species has another form among the waters.", "free_energies": "All methods share the terms for nuclear motion: a rigid rotor with B3LYP-D4's unscaled harmonic vibrations, from differences of its forces, with Grimme's free-rotor entropy for modes under about 100 cm⁻¹. Small imaginary wavenumbers, which waters' nearly free turns often give, count as real. The terms include the spin's multiplicity and the symmetry number, which for a complex and its clusters is that of its donors on the nearest ideal polyhedron, halved if it's chiral and its ligand isn't. A linear complex has the whole molecule's, if that is larger. Other forms, conformers and orbital degeneracy aren't counted. Solutes are at 1 mol/L, and water is the pure liquid.", "energies": "Final energies are single points by PySCF, in the def2-TZVPD basis with density fitting, in SMD's continuum of water at 25 °C, with SMD18's radii for Br and I and at least 2 Å for each metal. Elements past Kr have def2's scalar-relativistic core potentials, and there is no other relativity, no spin–orbit coupling and no counterpoise correction. The second continuum is C-PCM, with 1.2 times the van der Waals radii (1.32 Å for H, and at least 2.4 Å for metals) and no surface tensions. The values in a vacuum are on the same structures. There most ions with two or more negative charges don't bind their last electrons, which only the basis holds in. CCSD(T) is a composite estimate of its basis limit in a vacuum, with ωB97M-V's solvation energy added: Hartree–Fock in quadruple zeta, MP2's correlation extrapolated from triple and quadruple zeta (both by PySCF), and Psi4's DLPNO-CCSD(T) less its local MP2 in triple zeta, with its normal cut-offs, but for a tight one on pairs and looser ones on triples. The bases are jun-cc-pV(n+d)Z for H, B to F and Al to Cl, cc-pwCVnZ for the d block, and aug-cc-pwCVnZ less its highest diffuse shell for the heavier p block, with core potentials from Cu on. The d block's outer cores and the heavier p block's d shells are correlated, and other cores are frozen. On 14 small reactions of ours, the local approximation was 0.014 eV (0.6% of their mean size) from canonical CCSD(T) on average, and at most 0.04 eV (3%), and bound every complex a little too weakly.", "water": "With outer waters, a water molecule's chemical potential is the step from (H₂O)₁₂ to (H₂O)₁₃, by the means of about 16 searches of each. Without them, it's that of one molecule in the continuum, at 55.34 mol/L.", "electrons": "The electron is at the standard hydrogen electrode, with H₂ gas at 1 bar calculated in the same method.", "properties": "Charges, spins and Wiberg's bond orders are of ωB97M-V's orbitals in SMD, in intrinsic atomic orbitals that are built on the free atoms' Hartree–Fock orbitals. The frontier levels are that calculation's too, where the lowest empty one is often a diffuse state, and the dipole is about the centre of mass.", "tests": "Of 464 species that were searched again with twice the starts, 13 came out over 14 kJ/mol lower with outer waters, which is 2.5 powers of ten in a constant, and 13 as much higher. The largest fall was 25 kJ/mol. Of 925 searches of outer waters on ions that had several, 1 ended over 25 kJ/mol above their middle one, or the lower of two. Such a stray is left out, but wouldn't be noticed in a complex with a ligand, which nearly always has only one. In 189 reactions with no outer waters, ωB97M-V/def2-QZVPPD was 2.9 kJ/mol from the main method on average (4.2% of their free energies' mean size). In 189 reactions with no outer waters, ωB97M-V by Psi4 was 0.9 kJ/mol from the main method on average (1.3% of their free energies' mean size).", "runs": "The runs below include those on rival forms, whose warnings needn't apply to the forms that are used."}, "results": [{"model": "with 12 outer waters", "equation": "[GeF(OH)₄]⁻ + 2 H⁺ + 2 e⁻ ⇌ [GeF(OH)₂]⁻ + 2 H₂O", "known_error": "Against 76 potentials that were measured, or follow from measured constants, ωB97M-V's values with 12 outer waters were 0.20 V off on average (34% of their mean size), with a mean error of +0.12. The other methods' average misses were: PBE0-D3(BJ) 0.19, r²SCAN-D4 0.31, CCSD(T) 0.08 (on 12). Between like-charged cases that differ only in the ion or the ligand, the 104 changes were off by 35% of their measured mean size, and 96% of the 83 of 0.2 V or more had the right sign. Within one oxidation state, the 46 changes were off by 14% of their measured mean size, and 100% of the 35 of 0.2 V or more had the right sign. The check of ωB97M-V, whose marks were 0.3 V, 50% and 85%, was passed. For the 6 with this case's charges, the mean error was +0.17, with a standard deviation of 0.39. Too few have this ion or this ligand to give an error for those.", "scatter": "Independent searches of one solute's outer waters scatter by about 6 kJ/mol, which here is a standard deviation of about 0.04 in the value.", "standard potential against the hydrogen electrode, in V": {"ωB97M-V": -0.18, "PBE0-D3(BJ)": -0.11, "r²SCAN-D4": -0.25, "CCSD(T)": -0.13}, "agreement": "The 4 methods agree in sign, and span 0.14, or 78% of ωB97M-V's value. They share the structures and the model of the water, whose errors aren't in that spread."}, {"model": "with no outer waters", "equation": "[GeF(OH)₄]⁻ + 2 H⁺ + 2 e⁻ ⇌ [GeF(OH)₂]⁻ + 2 H₂O", "known_error": "Against 76 potentials that were measured, or follow from measured constants, ωB97M-V's values with no outer waters were 0.47 V off on average (83% of their mean size), with a mean error of +0.43. The other methods' average misses were: PBE0-D3(BJ) 0.36, r²SCAN-D4 0.27, LC-ωPBE-D3(BJ) 0.44, CCSD(T) 0.29 (on 12). Between like-charged cases that differ only in the ion or the ligand, the 104 changes were off by 29% of their measured mean size, and 99% of the 83 of 0.2 V or more had the right sign. Within one oxidation state, the 46 changes were off by 18% of their measured mean size, and 100% of the 35 of 0.2 V or more had the right sign. The check of ωB97M-V, whose marks were 0.3 V, 50% and 85%, was missed. For the 6 with this case's charges, the mean error was +0.29, with a standard deviation of 0.45. Too few have this ion or this ligand to give an error for those.", "standard potential against the hydrogen electrode, in V": {"ωB97M-V": -0.13, "PBE0-D3(BJ)": -0.12, "r²SCAN-D4": -0.25, "LC-ωPBE-D3(BJ)": -0.21, "CCSD(T)": -0.08}, "agreement": "The 5 methods agree in sign, and span 0.17, or 131% of ωB97M-V's value. They share the structures and the model of the water, whose errors aren't in that spread.", "in_another_continuum": {"ωB97M-V in C-PCM": -0.14}}], "change_per_unit_of_pH_V": -0.059, "free_energy's_parts_kJ_per_mol, with H₂ as the reductant": {"ωB97M-V energy in a vacuum": 72.0, "ωB97M-V SMD solvation": -29.4, "B3LYP-D4 nuclear motion, with spin and symmetry": -17.5, "total with no outer waters": 25.1, "ωB97M-V change to the model with outer waters": 9.2, "total with 12 outer waters": 34.3}, "species": [{"species": "[GeF(OH)₄]⁻", "spin": "singlet", "coordination_number": 5, "shape": "trigonal bipyramidal", "opposite_each_other": ["F and OH"], "bonds_to_the_centre": [{"donor": "F", "B3LYP-D4_lengths_Å": [1.864], "ωB97M-V_bond_orders": [0.47]}, {"donor": "OH", "B3LYP-D4_lengths_Å": [1.814, 1.818, 1.818, 1.887], "ωB97M-V_bond_orders": [0.7, 0.69, 0.69, 0.59]}], "ωB97M-V_charges_e": {"Ge": 1.75, "F": -0.67, "OH, on average": -0.52}, "most_positive_proton": {"on": "O", "ωB97M-V_charge_e": 0.399, "B3LYP-D4_bond_length_Å": 0.97}, "ωB97M-V_levels_eV": {"highest filled": -10.603, "lowest empty": 0.686}, "ωB97M-V_dipole_D": 7.43, "ωB97M-V_SMD_solvation_energy_kJ_per_mol": -304.4, "CCSD_T1_diagnostic": 0.0137, "B3LYP-D4_zero_point_energy_kJ_per_mol": 148.5, "symmetry_number": 3, "searched": {"relaxations by the learned potential": 264, "constitutions ranked by DFT": 6, "forms that DFT began to relax": 6}, "B3LYP-D4_harmonic_wavenumbers_cm⁻¹": "138 143 241 275 280 286 303 314 352 354 373 451 536 618 638 647 854 939 944 970 3790 3791 3793 3800", "B3LYP-D4_atoms_Å": "Ge 0.000 0.000 0.000; F -1.056 -0.801 1.311; O -1.487 0.920 -0.496; O 1.048 0.606 1.350; O 0.245 -1.667 -0.683; O 1.130 0.846 -1.253; H -1.257 1.540 -1.206; H 1.775 1.127 0.975; H 0.864 -1.617 -1.428; H 0.825 0.708 -2.162", "its_clusters_with_outer_waters": [{"hydrogen_bonds_given_to_the_outer_waters": 4, "hydrogen_bonds_taken_from_them": 6, "ωB97M-V_charge_on_them_e": -0.23, "B3LYP-D4_bonds_to_the_centre_Å": {"F": [1.889], "OH": [1.793, 1.804, 1.823, 1.891]}, "ωB97M-V_chemical_potential_less_that_with_no_outer_waters_kJ_per_mol": 5.4}], "the_first_cluster's_B3LYP-D4_atoms_Å": "Ge 0.000 0.000 0.000; F -0.127 -1.169 1.479; O -1.802 -0.052 -0.061; O 0.780 1.144 1.140; O 0.921 -1.343 -0.819; O 0.182 1.170 -1.474; H -2.178 0.236 -0.926; H 1.144 1.984 0.762; H 1.099 -1.104 -1.747; H 0.063 0.673 -2.314; O -1.475 3.289 -1.406; H -1.735 3.477 -2.320; H -0.872 2.497 -1.463; O -2.033 -2.088 -3.242; H -2.405 -2.694 -3.900; H -1.695 -2.655 -2.494; O -0.115 5.234 -0.095; H -0.641 4.582 -0.627; H 0.124 5.936 -0.718; O -1.766 -3.331 1.357; H -1.211 -2.528 1.470; H -2.691 -3.028 1.509; O -4.356 -2.412 1.844; H -4.126 -1.451 1.918; H -4.909 -2.476 1.051; O -3.446 0.148 2.042; H -2.830 0.134 1.261; H -4.067 0.869 1.865; O 0.237 -0.581 -3.629; H 0.373 -0.295 -4.543; H -0.579 -1.137 -3.637; O -0.856 -3.448 -1.248; H -1.308 -3.495 -0.371; H -0.158 -2.767 -1.099; O 1.985 3.497 0.417; H 1.283 4.166 0.239; H 2.304 3.223 -0.472; O 2.584 2.287 -2.004; H 1.705 1.846 -1.845; H 2.455 2.823 -2.801; O 1.235 0.813 3.797; H 1.714 1.613 4.056; H 1.068 0.925 2.828; O -3.014 0.370 -2.508; H -3.973 0.351 -2.368; H -2.781 -0.536 -2.820"}, {"species": "[GeF(OH)₂]⁻", "spin": "singlet", "coordination_number": 3, "shape": "trigonal pyramidal", "bonds_to_the_centre": [{"donor": "F", "B3LYP-D4_lengths_Å": [1.914], "ωB97M-V_bond_orders": [0.51]}, {"donor": "OH", "B3LYP-D4_lengths_Å": [1.887, 1.902], "ωB97M-V_bond_orders": [0.72, 0.69]}], "ωB97M-V_charges_e": {"Ge": 0.81, "F": -0.68, "OH, on average": -0.57}, "most_positive_proton": {"on": "O", "ωB97M-V_charge_e": 0.38, "B3LYP-D4_bond_length_Å": 0.97}, "ωB97M-V_levels_eV": {"highest filled": -8.435, "lowest empty": 1.309}, "ωB97M-V_dipole_D": 3.35, "ωB97M-V_SMD_solvation_energy_kJ_per_mol": -272.2, "CCSD_T1_diagnostic": 0.0156, "B3LYP-D4_zero_point_energy_kJ_per_mol": 69.7, "symmetry_number": 1, "searched": {"relaxations by the learned potential": 132, "constitutions ranked by DFT": 3, "forms that DFT began to relax": 7}, "B3LYP-D4_harmonic_wavenumbers_cm⁻¹": "155 192 221 245 269 407 485 509 786 827 3754 3795", "B3LYP-D4_atoms_Å": "Ge 0.000 0.000 0.000; F -0.658 -0.754 -1.632; O 1.469 0.857 -0.816; O 1.028 -1.541 0.430; H 0.529 -2.118 1.029; H 2.094 0.216 -1.194", "its_clusters_with_outer_waters": [{"hydrogen_bonds_given_to_the_outer_waters": 2, "hydrogen_bonds_taken_from_them": 6, "ωB97M-V_charge_on_them_e": -0.35, "B3LYP-D4_bonds_to_the_centre_Å": {"F": [1.955], "OH": [1.884, 1.903]}, "ωB97M-V_chemical_potential_less_that_with_no_outer_waters_kJ_per_mol": -3.4}], "the_first_cluster's_B3LYP-D4_atoms_Å": "Ge 0.000 0.000 0.000; F -1.092 -0.784 -1.420; O 1.098 0.984 -1.173; O 1.184 -1.490 -0.007; H 0.843 -2.260 0.495; H 1.527 0.479 -1.907; O 3.463 -0.765 1.209; H 2.640 -1.075 0.740; H 3.656 0.100 0.778; O 2.260 -2.739 -2.121; H 1.514 -3.141 -2.629; H 1.821 -2.261 -1.364; O 3.518 1.691 -0.105; H 3.408 2.424 0.519; H 2.607 1.516 -0.460; O -0.678 -1.086 -4.066; H -0.840 -0.899 -3.113; H -1.542 -0.980 -4.491; O 2.505 -0.258 -3.254; H 3.418 0.053 -3.157; H 2.519 -1.193 -2.932; O 0.554 -4.061 0.914; H 0.428 -4.442 1.796; H 1.450 -4.356 0.604; O 1.985 0.082 3.419; H 1.124 0.270 3.014; H 2.542 -0.224 2.664; O 0.044 -3.724 -3.459; H -0.226 -2.847 -3.817; H -0.491 -3.801 -2.634; O 2.991 -4.618 -0.177; H 3.681 -4.126 0.327; H 2.811 -4.042 -0.956; O -0.037 3.217 -2.215; H 0.527 3.950 -1.928; H 0.390 2.407 -1.831; O 4.911 -3.074 1.134; H 5.080 -3.325 2.054; H 4.461 -2.193 1.185; O -1.378 -3.538 -1.057; H -0.742 -3.769 -0.346; H -1.328 -2.562 -1.125"}], "run_times": ["a search by a learned potential (OrbMol-v2, with a cheap continuum), with single points by B3LYP-D4 in C-PCM water in PySCF, 2 runs (3 to 10 atoms): 18 to 50 s each on 8 vCPUs (AMD EPYC, Intel Xeon).", "relaxation of the likeliest forms by B3LYP-D4 in C-PCM water, in PySCF, 3 runs (3 to 10 atoms): 17 to 187 s each on 4 vCPUs (AMD EPYC).", "a search by a learned potential (OrbMol-v2, with a cheap continuum), with single points and forces by B3LYP-D4 in C-PCM water in PySCF, 2 runs (9 to 13 atoms): 55 to 104 s each on 8 vCPUs (AMD EPYC).", "vibrations by B3LYP-D4 in C-PCM water, in PySCF, 4 runs (2 to 10 atoms): 5 to 191 s each on 4 vCPUs (AMD EPYC, Intel Xeon).", "def2-TZVPD single points in PySCF, in four functionals in SMD water, and in ωB97M-V also in C-PCM and a vacuum, 8 runs (2 to 10 atoms): 5 to 147 s each on 4 vCPUs (AMD EPYC).", "a search for forms with more bound waters by a learned potential (OrbMol-v2, with a cheap continuum), with single points by B3LYP-D4 in C-PCM water in PySCF, 2 runs (9 to 13 atoms): 20 to 22 s each on 8 vCPUs (AMD EPYC).", "a search of outer waters by a learned potential (OrbMol-v2, with a cheap continuum), 2 runs (42 to 46 atoms): 564 to 703 s each on 32 vCPUs (AMD EPYC).", "relaxation with outer waters by B3LYP-D4 in C-PCM water, in PySCF, 2 runs (42 to 46 atoms): 495 to 511 s each on 16 vCPUs (AMD EPYC).", "vibrations with outer waters by B3LYP-D4 in C-PCM water, in PySCF, 3 runs (42 to 46 atoms): 1,046 to 1,366 s each on 32 vCPUs (AMD EPYC, Intel Xeon).", "def2-TZVPD single points in PySCF, in three functionals in SMD water, 2 runs (42 to 46 atoms): 520 to 693 s each on 16 vCPUs (AMD EPYC, Intel Xeon).", "relaxation by B3LYP-D4 in C-PCM water, in PySCF (2 atoms): 17 s on 4 vCPUs (AMD EPYC)."]}